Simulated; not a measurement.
{"material": "amorphous SiO₂/largely crystalline HfO₂ with an oxide layer of 75% Al and 25% Li", "family": "dipole layers between amorphous silica and largely crystalline hafnia", "design": {"dopant": "Al", "codopant": "Li", "share": 25}, "added_cations_1e14_per_cm2": {"Al": 5.44, "Li": 1.81}, "method": "Learned potentials made this structure. NEP89 quenched the two films, and PET-MAD relaxed them, and then, with every mass set to 25 u, melted the middle of the stack at 5000 K, held it at 3200 K for 4.5 ps, cooled it to 1400 K in 9 ps and then to 100 K, and relaxed it. r²SCAN at 500 eV (PAW, Γ point, dipole correction) then relaxed it for up to 12 steps, towards 0.12 eV/Å. Atoms tagged 0 stayed where the potentials put them, and those tagged 2 moved as one body. The undoped stacks' and crystalline oxides' values were calculated beforehand in the DFT code, with the same PAW files. A threshold shift is the vacuum step of a blank, which is the same stack with a layer of HfO₂, less this stack's.", "check_against_measurements": "This method missed its check: for six elements, differences between mean shifts were 0.32 V off, where 0.25 was allowed and predicting no change gives 0.44. That supports a large change's direction, and not its size. The other quantities are unchecked. Measured with Al alone, in other stacks: +40 mV for each 10¹⁴/cm² (Suarez-Segovia et al., IEEE Electron Device Letters), and +0.12 V for 0.56 nm of its oxide (Zheng et al., IEEE Transactions on Electron Devices, 2022). No measured shift was compared for Li.", "limits": "There is no silicon channel, gate metal or fixed charge, and the layer was put at the interface by hand. The potentials have no explicit long-range electrostatics. PET-MAD's energies favour large dipoles more than r²SCAN's do, so it probably exaggerates differences between layers. The slab's free faces can set its gap. The melt's height is fixed by an assumed volume for each oxide, which the added thickness mostly repeats.", "note": "This is one small glass. Its step scatters from glass to glass by 0.6 to 1.2 V, depending on the layer, so only the mean of many is a prediction. A state's shares are as the DFT code divides it among the atoms, and another division would give other shares.", "zero_of_the_shifts": "The blank only adds HfO₂ to HfO₂, which should shift nothing, yet its vacuum step lies 0.26 ± 0.05 V from that of the stack with no layer, for an unknown cause. So the zero of these shifts is unsure by about that much, and those from the blank were mostly more negative than the measured ones.", "threshold_shift_of_all_cells_V": {"mean": -0.305, "standard_error": 0.081, "cells": 128, "mean_from_the_stack_with_no_layer": -0.041}, "r2SCAN": {"vacuum_step_hafnia_less_silica_eV": -1.624, "slab_gap_eV": 3.805, "highest_filled_state_shares": {"O": 0.95, "Si": 0.0, "Hf": 0.01, "Al": 0.04, "Li": 0.0}, "lowest_empty_state_shares": {"O": 0.44, "Si": 0.0, "Hf": 0.55, "Al": 0.01, "Li": 0.01}, "threshold_shift_V": 0.131, "largest_force_left_eV_per_angstrom": 0.107, "dopants": {"Al": {"effective_coordination_number": 4.19, "oxygen_bond_angstrom": 1.786, "share_of_its_oxygens_on_Si": 0.16, "share_of_its_oxygens_on_Hf": 0.68}, "Li": {"effective_coordination_number": 3.43, "oxygen_bond_angstrom": 1.989, "share_of_its_oxygens_on_Si": 0.5, "share_of_its_oxygens_on_Hf": 0.62}}, "Si_O_Si_bridges": 44, "oxygens_on_one_Si": 8, "O_O_bonds": 0}, "HSE06_on_that_structure": {"vacuum_step_hafnia_less_silica_eV": -1.726, "slab_gap_eV": 4.894}, "structure_from_the_learned_potentials": {"cell_angstrom": [10.5, 10.5, 28.0], "elements": "O Si Si O O Si Si O O Si O O Si O O O O O Si O O O O O O O O O Si O O Si O O O Si Si O O O Si O O O Si O O Si O O Si Si Si O Si O O O O Si O O Si Si Si O Si Si O O O O Hf Hf O Hf Hf O O O Hf Hf O O O O O O O O O O Hf O O O Hf Hf Hf O O O O O O Hf O Hf O O O O O O O O O Hf Hf Hf O O O Hf O O O Hf O O Hf Hf Hf O O Hf O O Hf O O Hf O Hf O O O Al O Al O Al Al O Al O O O Al Li Li O", "tags": "100010111110100100110000101010101110111100001000010111000110101000100110121112112212122212122221121221112221121211222221211111121211212222111122111111111111111111", "positions_angstrom": [[10.308, 0.144, 9.902], [2.773, 7.508, 6.042], [5.548, 6.995, 6.846], [3.584, 1.217, 7.787], [3.743, 0.584, 10.667], [3.217, 6.475, 8.552], [10.23, 4.955, 10.578], [3.182, 4.397, 11.737], [6.205, 9.004, 11.76], [6.468, 7.644, 12.632], [7.767, 2.612, 9.167], [2.497, 7.604, 7.642], [3.476, 0.99, 12.269], [8.548, 8.969, 5.884], [0.393, 4.509, 6.621], [2.221, 2.022, 12.208], [6.854, 7.806, 7.358], [10.115, 5.268, 8.984], [3.809, 1.646, 9.388], [7.338, 7.956, 14.004], [9.142, 8.653, 8.454], [6.147, 5.694, 6.084], [2.276, 0.732, 5.655], [8.913, 0.657, 7.421], [0.674, 3.713, 10.922], [10.33, 0.14, 5.277], [4.605, 1.634, 13.249], [8.212, 4.478, 7.328], [10.026, 0.08, 11.536], [4.796, 1.503, 5.505], [8.849, 4.584, 11.311], [2.027, 4.667, 6.574], [2.889, 6.663, 10.09], [9.568, 1.385, 12.361], [5.234, 2.312, 9.812], [0.05, 9.358, 8.875], [6.303, 3.376, 9.289], [1.569, 8.691, 14.535], [8.763, 9.518, 11.622], [5.086, 6.918, 13.042], [6.69, 4.342, 6.785], [7.545, 0.778, 5.161], [4.416, 7.71, 5.89], [2.776, 3.269, 6.165], [7.302, 10.145, 11.262], [5.593, 3.934, 7.927], [2.401, 5.958, 5.606], [9.656, 5.201, 7.436], [9.346, 6.672, 6.825], [6.39, 4.373, 12.579], [8.824, 0.057, 5.889], [2.187, 3.268, 11.148], [1.578, 7.3, 10.805], [0.93, 8.357, 9.782], [1.202, 10.078, 5.982], [2.55, 5.073, 8.062], [4.798, 6.534, 8.206], [0.417, 6.264, 11.218], [2.657, 2.732, 9.687], [6.364, 1.635, 5.918], [6.547, 4.73, 10.106], [6.475, 1.238, 7.5], [7.337, 5.075, 11.479], [3.366, 1.736, 6.272], [7.773, 1.135, 8.483], [0.888, 9.844, 7.572], [1.919, 9.124, 13.064], [8.456, 7.984, 7.15], [6.737, 3.186, 5.673], [1.398, 1.495, 16.347], [7.349, 0.092, 9.69], [1.851, 8.677, 5.389], [4.608, 3.389, 18.741], [4.522, 2.181, 22.413], [6.75, 0.019, 15.018], [0.946, 3.399, 18.72], [0.873, 8.441, 18.687], [2.771, 1.033, 22.838], [4.609, 1.606, 16.308], [9.725, 9.759, 19.213], [2.769, 10.099, 21.31], [6.274, 10.097, 21.308], [7.66, 4.173, 17.134], [4.522, 3.434, 20.832], [6.903, 6.526, 16.273], [6.274, 8.724, 22.778], [9.772, 8.723, 22.79], [8.033, 8.686, 20.827], [4.498, 9.683, 17.162], [2.769, 6.285, 22.839], [6.275, 9.86, 19.143], [4.522, 0.71, 21.023], [9.769, 4.844, 21.314], [8.021, 5.962, 21.019], [6.273, 1.032, 22.836], [0.614, 9.601, 16.991], [8.126, 8.394, 18.755], [4.521, 7.432, 22.41], [2.694, 5.765, 17.494], [1.013, 8.686, 20.827], [8.024, 3.436, 20.83], [1.37, 7.168, 16.876], [6.234, 7.223, 18.661], [6.061, 2.047, 18.593], [1.021, 0.713, 21.021], [2.768, 4.845, 21.317], [4.52, 5.959, 21.024], [2.923, 0.63, 17.316], [9.743, 4.38, 19.212], [6.273, 3.474, 22.785], [2.654, 9.934, 19.036], [8.024, 0.713, 21.018], [9.333, 7.839, 15.463], [4.624, 5.006, 17.391], [1.02, 3.435, 20.834], [2.767, 8.725, 22.778], [6.271, 6.284, 22.837], [8.024, 2.18, 22.412], [6.271, 4.846, 21.314], [8.095, 3.008, 18.681], [4.522, 8.684, 20.827], [6.358, 4.562, 19.211], [9.735, 7.291, 18.628], [6.284, 0.421, 17.176], [7.7, 9.312, 17.024], [10.075, 2.008, 18.409], [8.65, 5.087, 14.537], [8.023, 7.432, 22.41], [2.225, 7.824, 12.17], [9.767, 3.472, 22.788], [9.978, 0.878, 16.668], [4.578, 4.99, 12.988], [1.018, 7.433, 22.411], [2.936, 2.171, 18.554], [9.768, 6.28, 22.839], [9.772, 10.094, 21.312], [9.771, 1.029, 22.839], [1.019, 5.96, 21.023], [4.643, 8.486, 18.777], [4.284, 4.044, 14.627], [1.376, 4.34, 17.013], [8.214, 1.319, 13.883], [2.771, 3.474, 22.789], [1.02, 2.179, 22.416], [3.236, 10.087, 13.058], [6.871, 2.699, 14.748], [8.044, 1.413, 17.292], [5.061, 2.472, 14.77], [6.985, 0.807, 12.334], [8.12, 6.595, 15.08], [7.373, 6.671, 11.709], [6.395, 5.624, 17.65], [8.146, 3.749, 15.474], [0.776, 9.93, 12.29], [0.508, 8.236, 15.78], [2.721, 4.648, 19.215], [9.276, 10.419, 14.936], [9.458, 2.503, 15.303], [8.007, 9.178, 15.261], [5.584, 10.42, 13.467], [0.868, 3.188, 15.492], [2.975, 7.32, 18.774]]}, "structure_after_r2SCAN": {"cell_angstrom": [10.5, 10.5, 28.0], "elements": "O Si Si O O Si Si O O Si O O Si O O O O O Si O O O O O O O O O Si O O Si O O O Si Si O O O Si O O O Si O O Si O O Si Si Si O Si O O O O Si O O Si Si Si O Si Si O O O O Hf Hf O Hf Hf O O O Hf Hf O O O O O O O O O O Hf O O O Hf Hf Hf O O O O O O Hf O Hf O O O O O O O O O Hf Hf Hf O O O Hf O O O Hf O O Hf Hf Hf O O Hf O O Hf O O Hf O Hf O O O Al O Al O Al Al O Al O O O Al Li Li O", "tags": "100010111110100100110000101010101110111100001000010111000110101000100110121112112212122212122221121221112221121211222221211111121211212222111122111111111111111111", "positions_angstrom": [[10.286, 0.147, 9.878], [2.773, 7.508, 6.042], [5.548, 6.995, 6.846], [3.584, 1.217, 7.787], [3.692, 0.587, 10.621], [3.217, 6.475, 8.552], [10.187, 4.966, 10.574], [3.054, 4.407, 11.659], [6.108, 9.082, 11.653], [6.344, 7.712, 12.505], [7.752, 2.599, 9.188], [2.497, 7.604, 7.642], [3.412, 1.02, 12.201], [8.548, 8.969, 5.884], [0.393, 4.509, 6.621], [2.128, 2.009, 12.145], [6.854, 7.806, 7.358], [10.115, 5.268, 8.984], [3.777, 1.664, 9.366], [7.218, 8.023, 13.858], [9.142, 8.653, 8.454], [6.147, 5.694, 6.084], [2.276, 0.732, 5.655], [8.913, 0.657, 7.421], [0.568, 3.67, 10.879], [10.33, 0.14, 5.277], [4.536, 1.701, 13.146], [8.212, 4.478, 7.328], [9.981, 0.105, 11.503], [4.796, 1.503, 5.505], [8.794, 4.67, 11.314], [2.027, 4.667, 6.574], [2.894, 6.662, 10.091], [9.527, 1.442, 12.264], [5.187, 2.344, 9.822], [0.05, 9.358, 8.875], [6.289, 3.368, 9.284], [1.55, 8.721, 14.467], [8.702, 9.566, 11.622], [4.958, 7.005, 12.913], [6.69, 4.342, 6.785], [7.545, 0.778, 5.161], [4.416, 7.71, 5.89], [2.776, 3.269, 6.165], [7.251, 10.183, 11.2], [5.593, 3.934, 7.927], [2.401, 5.958, 5.606], [9.656, 5.201, 7.436], [9.346, 6.672, 6.825], [6.284, 4.469, 12.509], [8.824, 0.057, 5.889], [2.089, 3.253, 11.084], [1.569, 7.286, 10.786], [0.918, 8.344, 9.773], [1.202, 10.078, 5.982], [2.55, 5.073, 8.062], [4.798, 6.534, 8.206], [0.43, 6.239, 11.227], [2.594, 2.722, 9.639], [6.364, 1.635, 5.918], [6.541, 4.746, 10.048], [6.475, 1.238, 7.5], [7.274, 5.146, 11.428], [3.366, 1.736, 6.272], [7.773, 1.135, 8.483], [0.888, 9.844, 7.572], [1.896, 9.157, 12.999], [8.456, 7.984, 7.15], [6.737, 3.186, 5.673], [1.282, 1.53, 16.186], [7.334, 0.059, 9.626], [1.851, 8.677, 5.389], [4.511, 3.423, 18.499], [4.4, 2.229, 22.174], [6.668, 0.099, 14.845], [0.845, 3.436, 18.476], [0.752, 8.449, 18.472], [2.649, 1.08, 22.598], [4.514, 1.727, 16.167], [9.598, 9.805, 18.971], [2.647, 10.146, 21.07], [6.152, 10.144, 21.068], [7.563, 4.241, 16.942], [4.399, 3.482, 20.592], [6.805, 6.587, 16.086], [6.152, 8.772, 22.538], [9.65, 8.771, 22.55], [7.91, 8.734, 20.587], [4.398, 9.753, 16.937], [2.647, 6.333, 22.599], [6.159, 9.908, 18.916], [4.4, 0.757, 20.783], [9.647, 4.891, 21.074], [7.899, 6.009, 20.779], [6.15, 1.08, 22.597], [0.474, 9.612, 16.801], [8.006, 8.42, 18.536], [4.399, 7.479, 22.17], [2.594, 5.785, 17.25], [0.891, 8.733, 20.587], [7.902, 3.484, 20.59], [1.197, 7.158, 16.702], [6.116, 7.27, 18.454], [5.968, 2.098, 18.409], [0.898, 0.76, 20.781], [2.646, 4.892, 21.077], [4.398, 6.006, 20.784], [2.829, 0.695, 17.128], [9.643, 4.43, 18.969], [6.151, 3.521, 22.545], [2.545, 9.978, 18.814], [7.901, 0.76, 20.778], [9.226, 7.89, 15.259], [4.526, 5.047, 17.16], [0.898, 3.482, 20.594], [2.645, 8.772, 22.538], [6.149, 6.331, 22.597], [7.901, 2.227, 22.172], [6.149, 4.893, 21.074], [8.009, 3.066, 18.473], [4.4, 8.732, 20.587], [6.231, 4.618, 18.989], [9.608, 7.32, 18.443], [6.192, 0.485, 16.998], [7.609, 9.374, 16.824], [9.97, 2.045, 18.237], [8.545, 5.15, 14.332], [7.901, 7.479, 22.17], [2.214, 7.844, 12.136], [9.645, 3.519, 22.548], [9.867, 0.892, 16.524], [4.463, 5.078, 12.853], [0.896, 7.48, 22.171], [2.826, 2.221, 18.376], [9.646, 6.328, 22.599], [9.65, 10.141, 21.072], [9.649, 1.076, 22.599], [0.897, 6.008, 20.783], [4.528, 8.533, 18.542], [4.172, 4.136, 14.486], [1.292, 4.351, 16.755], [8.133, 1.392, 13.754], [2.649, 3.522, 22.55], [0.898, 2.226, 22.176], [3.206, 10.123, 13.006], [6.775, 2.778, 14.606], [7.944, 1.471, 17.104], [4.982, 2.579, 14.633], [6.908, 0.896, 12.195], [8.014, 6.652, 14.891], [7.256, 6.75, 11.58], [6.278, 5.675, 17.443], [8.06, 3.826, 15.294], [0.729, 9.948, 12.25], [0.388, 8.256, 15.608], [2.591, 4.714, 18.97], [9.19, 10.472, 14.763], [9.359, 2.566, 15.162], [7.911, 9.242, 15.07], [5.515, 10.492, 13.338], [0.745, 3.194, 15.269], [2.882, 7.366, 18.509]]}, "run_times": ["melt and quench of 2 cells with the learned potential PET-MAD, 64 runs (162 atoms): 2,732 to 5,122 s each on 4 vCPUs (AMD EPYC, Intel Xeon).", "r²SCAN relaxation, 128 runs (162 atoms): 128 to 1,038 s each on 16 vCPUs (AMD EPYC, Intel Xeon).", "HSE06 single point, 4 runs (162 atoms): 562 to 957 s each on 16 vCPUs (AMD EPYC, Intel Xeon)."]}